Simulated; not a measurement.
{"formula": "FeTiO3", "space_group": "Cc", "property": "electronic permittivity and Born charges", "method": {"name": "HSE06 perturbation theory, with the ions held, on the structure from r²SCAN+U (U = 2.5 eV on Fe and 1.4 eV on Ti), in its magnetic order", "program": "dft", "known_error": "In our tests of HSE06 on 15 magnetic insulators, beside four in which it gave no value or didn't finish, the electronic permittivity was typically 6% from the measured one, and no crystal's mean error was much over 10%, except in two compounds of Eu, whose values were 20 and 51% too high."}, "notes": ["The indices and the reflectance, at normal incidence, hold well below the gap and above the vibrations, and the polarisability is by Clausius and Mossotti's relation. A single permittivity is a mean over directions, and the single index and the reflectance follow from the mean electronic permittivity. The principal indices are listed lowest first, and the birefringence is their spread.", "Tensors have x along a and y in the plane of a and b, and a Born tensor is that of the atom at its site's listed position, with a row for each direction of the field. An element's sites are numbered in the structure's order.", "The structure's stability wasn't tested in HSE06.", "The remaining notes are on the crystal's structure and ground state.", "The measured crystal that matches it was made under high pressure, and may be only metastable at normal pressure.", "A real form can lie above another if it is made at high pressure or temperature. DFT can also misrank two forms, as r²SCAN puts rutile above anatase, and hcp Co above bcc.", "In our tests on oxides, the gap in r²SCAN with a U missed measured ones by 0.5 eV on average, and was about as often too wide as too narrow.", "r²SCAN+U can choose the wrong magnetic order, or give one to a crystal that really has none.", "With a U, an order of the d orbitals can distort a crystal far more than it really does."], "caution": "The crystal's structure or ground state is in some doubt; see the notes after the results.", "values": {"electronic_permittivity": 5.59, "refractive_index": 2.36, "principal_refractive_indices": [2.251, 2.39, 2.445], "birefringence": 0.194, "reflectance_below_the_gap": 0.164, "electronic_polarisability_Å3_per_formula_unit": 7.6, "electronic_permittivity_tensor": [[5.7, 0, 0.1], [0, 5.98, 0], [0.1, 0, 5.08]], "born_charges_e": [{"site": "Fe", "mean": 2.19, "tensor": [[2.52, 0.45, -0.28], [0, 2.08, -0.01], [-0.23, -0.02, 1.98]]}, {"site": "Ti", "mean": 5.72, "tensor": [[6.0, 0.68, 0.05], [-0.46, 6.09, 0.16], [-0.02, 0.1, 5.08]]}, {"site": "O1", "mean": -2.68, "tensor": [[-2.79, 0.84, 1.01], [0.77, -2.96, -0.78], [0.89, -0.55, -2.3]]}, {"site": "O2", "mean": -2.61, "tensor": [[-2.11, 0.47, 0.23], [0.52, -3.29, -1.24], [0.23, -1.16, -2.43]]}, {"site": "O3", "mean": -2.62, "tensor": [[-3.61, -0.33, -1.0], [-0.56, -1.92, -0.56], [-0.87, -0.45, -2.33]]}]}, "measured": ["Measured on FeTiO3 (ilmenite, R-3): refractive index 2.7 (at 589 nm, in the basal plane)."], "structure": {"cell": {"a": 8.855, "b": 5.16, "c": 5.444, "beta": 122.16}, "sites": [["Fe", "4a", 0, 0.2461, 0], ["Ti", "4a", 0.2087, 0.2448, 0.6403], ["O", "4a", 0.1236, 0.4367, 0.833], ["O", "4a", 0.2498, 0.0687, 0.3311], ["O", "4a", 0.4432, 0.3692, 0.8179]], "relaxed_in": "r²SCAN+U (U = 2.5 eV on Fe and 1.4 eV on Ti)", "starting_structure": "a measured one from the Crystallography Open Database"}, "ground_state": {"method": "r²SCAN+U", "program": "dft", "energy_above_hull_meV_per_atom": 25, "magnetic_order": "antiferromagnetic"}, "notes_on_the_results": {"notes": ["The remaining notes are on the crystal's structure and ground state.", "The crystal's relaxation began in space group R3c with 10 atoms in the primitive cell, and didn't keep that symmetry.", "The crystal lies 25 meV per atom above another structure of this formula, one from the Materials Project in space group P-1."]}, "run_times": {"this_property": ["HSE06 single point (10 atoms, 48 k-points, spin-polarised): 4.2 min on 16 vCPUs (AMD EPYC).", "HSE06 DFPT permittivity and Born charges with their ground state (10 atoms, 48 k-points, further k-points of its own for the field's response, spin-polarised): 4.1 min on 16 vCPUs (AMD EPYC).", "Together these used 2.2 vCPU-hours."]}}